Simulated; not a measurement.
{"formula": "SrLaAgTe2Se", "space_group": "Cmcm", "property": "spin–orbit splittings at the band edges", "method": {"name": "r²SCAN with spin–orbit coupling", "program": "dft", "known_error": "In our tests on 11 semiconductors with no atom heavier than tellurium, r²SCAN's split-off energies were typically 5% under the measured ones (in Carrier and Wei, arXiv:cond-mat/0403409), while its gaps are usually too narrow, and its spin splittings have had only one test against measurement (Sakano et al., arXiv:1205.3005)."}, "notes": ["The bands, and so the gap, were made self-consistent with spin–orbit coupling, with no atom moved.", "The crystal has an inversion, which with time reversal keeps every level twofold, so no band's spins are split.", "Coordinates of k are in the reciprocal axes of the conventional cell.", "The remaining notes are on the crystal's structure and ground state.", "r²SCAN+rVV10 puts Cu's and Ag's filled d levels too high, so such a compound's gap is typically 0.6 to 1.1 eV too narrow, and can close.", "With spin–orbit coupling a gap in r²SCAN+rVV10 is usually too narrow, so it needn't be nearer the real one than the gap without."], "caution": "Some of these results are doubtful; see the notes after them.", "values": {"r²SCAN_gap_without_the_coupling_eV": 1.36, "r²SCAN_gap_with_the_coupling_eV": 1.23, "valence_top_at": "Γ", "conduction_bottom_at": "zone-boundary point k = (0, 1, 0)", "valence_spin_splitting_meV": 0, "valence_spin_splitting_coefficient_α_eV_Å": 0, "conduction_spin_splitting_meV": 0, "conduction_spin_splitting_coefficient_α_eV_Å": 0}, "structure": {"cell": {"a": 4.475, "b": 14.593, "c": 11.16}, "sites": [["Ag", "4c", 0, 0.4773, 0.25], ["Sr", "4c", 0, 0.7359, 0.25], ["La", "4a", 0, 0, 0], ["Te", "8f", 0, 0.3497, 0.0643], ["Se", "4c", 0, 0.0831, 0.25]], "relaxed_in": "r²SCAN+rVV10", "starting_structure": "a calculated one from the Open Quantum Materials Database"}, "ground_state": {"method": "r²SCAN+rVV10", "program": "dft", "energy_above_hull_meV_per_atom": 32, "magnetic_order": "none"}, "notes_on_the_results": {"notes": ["Without the coupling, the valence edge at Γ has three levels within 156 meV. With it, the second pair of levels there lies 67 meV lower than the first, and the third 314 meV lower. The closest fit to one threefold level has a split-off energy of 259 meV. That doesn't count as a value, since without the coupling another level lies only 124 meV beyond them, and may be among those pairs.", "Without the coupling, the conduction edge isn't a threefold level that lies clear of the other bands, so it gets no split-off energy."]}, "run_times": {"this_property": ["r²SCAN single point, 2 runs (12 atoms): 10 s (24 k-points) and 18 s (120 k-points) on 4 vCPUs (AMD EPYC).", "r²SCAN single point with band energies (12 atoms, 24 k-points, bands at 62 k-points): 13 s on 16 vCPUs (AMD EPYC).", "r²SCAN single point with band energies (12 atoms, 24 k-points, bands at 17 k-points): 16 s on 4 vCPUs (AMD EPYC).", "r²SCAN+SOC single point with band energies (12 atoms, 24 k-points, with a search for the band edges over many further k-points): 27 s on 16 vCPUs (AMD EPYC).", "Together these used 14 vCPU-minutes."]}}